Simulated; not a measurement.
{"formula": "YSF", "space_group": "Pnma", "property": "electric field gradients and quadrupole couplings", "method": {"name": "r²SCAN", "program": "dft", "known_error": "In our tests on 74 crystals, 83 quadrupole couplings of various elements lay typically 10% from the measured ones, and within 25% four times in five, though small ones can be far off."}, "notes": ["The gradients are for atoms at rest. Vzz is the tensor's principal value of largest size. A coupling is the size of eQVzz/h, for the isotope's tabulated quadrupole moment Q (Stone, IAEA, INDC(NDS)-0833, 2021).", "The remaining notes are on the crystal's structure and ground state.", "The gap in r²SCAN is typically 20 to 30% too narrow, by our tests."], "caution": "Some of these results are doubtful; see the notes after them.", "structure": {"cell": {"a": 11.446, "b": 4.02, "c": 5.347}, "sites": [["Y", "4c", 0.1467, 0.25, 0.0271], ["S", "4c", 0.1803, 0.25, 0.5269], ["F", "4c", 0.446, 0.25, 0.5546]], "relaxed_in": "r²SCAN", "starting_structure": "a calculated one from the Open Quantum Materials Database"}, "values": {"sites": {"Y": {"Vzz_1e21_V_per_m2": 2.38, "asymmetry": 0.94}, "S": {"Vzz_1e21_V_per_m2": -1.54, "asymmetry": 0.15, "Vzz_axis": "along a", "isotope": "33S", "quadrupole_coupling_size_MHz": 2.58, "highest_NQR_line_MHz": 1.3}, "F": {"Vzz_1e21_V_per_m2": -1.94, "asymmetry": 0.25}}}, "ground_state": {"method": "r²SCAN", "program": "dft", "energy_above_hull_meV_per_atom": 30, "magnetic_order": "none"}, "notes_on_the_results": {"notes": ["By Löwdin's projections, S's p orbital along the axis of Vzz holds 1.66 electrons, and the two across it 1.61 each on average. These counts move charge from anions to cations, so they compare only between sites with like neighbours, and to about 0.03 electron. In our tests an imbalance of under 0.2 electron followed the gradient poorly.", "Where the asymmetry is near 1, Vzz's sign and axis say little.", "The remaining notes are on the crystal's structure and ground state.", "The crystal lies 30 meV per atom above another structure of this formula, one from the Materials Project in space group P4/nmm."]}, "run_times": {"this_property": ["r²SCAN single point with electric field gradients (12 atoms, 180 k-points): 11 s on 4 vCPUs (AMD EPYC).", "r²SCAN single point (12 atoms, 180 k-points): 14 s on 4 vCPUs (AMD EPYC).", "Together these used 1.7 vCPU-minutes."]}}